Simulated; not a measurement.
{"formula": "Co3Cu2Al8", "space_group": "Cmmm", "property": "optical response and colour of a metal", "method": {"name": "r²SCAN", "program": "dft", "known_error": "In our tests on 21 metals, its reflectance near 633 nm missed the measured one by 4 percentage points in the median, but by 19 to 28 in copper, TiN and AuAl₂, and in an earlier test by 38 in VN."}, "notes": ["The spectrum is that of independent particles, without local fields or spin–orbit coupling. The free electrons' damping isn't calculated, but taken as 0.1 eV. The transitions between bands are smeared by 0.1 eV, and their lifetimes, which would smooth peaks and dips, are left out.", "A reflectance is a flat surface's at normal incidence, and the colour is that of its mirror reflection in daylight. They and ε are means over polarisations. The film is free-standing and has that mean ε, and the sunlight is AM1.5G. The sphere is far smaller than the wavelength, and a value for a range is a mean over photon energy. The dip is the lowest clear local minimum from 390 to 750 nm, and its place is only rough.", "The lowest plasmon is taken as the first energy at which ε₁ rises through zero with an ε₂ under 2, or under 5 if that zero is sharp. The strongest peak of energy loss can lie far higher. Over 8 eV ε₁ often grazes zero, so the plasmon can be many eV wide, and another zero could have counted. Its energy hasn't been tested against measurement.", "The remaining notes are on the crystal's structure and ground state.", "r²SCAN puts the magnetic metals Cr, Fe and Co too low in energy beside many of their compounds, so one that has been made can seem unstable, most of all where that element is among its competing phases."], "structure": {"cell": {"a": 8.02, "b": 11.348, "c": 4.028}, "sites": [["Co", "2a", 0, 0, 0], ["Co", "4h", 0.2417, 0, 0.5], ["Cu", "4i", 0, 0.2457, 0], ["Al", "4j", 0, 0.1245, 0.5], ["Al", "4j", 0, 0.3834, 0.5], ["Al", "8p", 0.2411, 0.3808, 0]], "relaxed_in": "r²SCAN", "starting_structure": "a calculated one from the Alexandria database"}, "values": {"unscreened_plasma_energy_of_free_electrons_eV": 4.83, "least_unscreened_plasma_energy_over_polarisations_eV": 4.01, "polarisation_of_plasmon_and_onset": "along c", "lowest_plasmon_eV": 17.21, "interband_onset_eV": null, "reflectance_percent": {"450 nm": 43, "550 nm": 46, "633 nm": 51, "650 nm": 52}, "permittivity_at_633_nm": {"ε1": -2.5, "ε2": 13}, "dip_in_reflectance": {"wavelength_nm": 490, "reflectance_percent": 42}, "interband_ε2": {"0.5 eV": 65, "0.75 eV": 45, "1 eV": 31, "1.25 eV": 27, "1.5 eV": 19, "2 eV": 12, "3 eV": 14, "5 eV": 10}, "plasmonic_quality_−ε1/ε2_at_633_nm": 0.19, "colour_CIELAB": {"L*": 74, "a*": 3, "b*": 4, "C*": 5}, "sunlight_absorbed_by_an_opaque_piece_percent": 40, "daylight_through_a_10_nm_film_percent": 35, "width_of_hyperbolic_range_eV": 0.0, "absorption_of_a_small_sphere_in_water_um2_per_um3": {"400 to 700 nm": 18, "700 to 1350 nm": 6.0}, "mean_interband_ε2_from_800_to_2500_nm": 36}, "ground_state": {"method": "r²SCAN", "program": "dft", "energy_above_hull_meV_per_atom": 72, "magnetic_order": "none"}, "notes_on_the_results": {"notes": ["The free electrons' plasma energy is 4.83 eV (5.0 along a, 4.0 along b and 5.4 along c). The plasmon is given for light polarised along c, where the crystal conducts best. That polarisation's ε₁ first rises through zero at 2.42 eV, but with an ε₂ of 9.4 that is too damped to count as a plasmon. The lowest zero that is sharp, or has little loss, is the plasmon at 17.21 eV.", "Up to 8 eV, the mean ε₂ of the transitions between bands has a local peak of 15 at 3.1 eV. For light polarised along c, the ε₂ of the transitions between bands is already over 1 at 0.3 eV, the lowest energy that is looked at, so no onset is given. A clear window, in which it stays under 1 just above the plasmon, is looked for only where the plasmon lies under 5 eV.", "At 633 nm, depending on the polarisation, it reflects 51% along a, 49% along b and 52% along c, a contrast of 2 points by the unrounded values.", "The absorption of a small sphere of it in water has no strong, clear peak between 0.5 and 5 eV, but rises to 52 μm² per μm³ by 5 eV. The sphere's plasmon needs ε₁ near −3.5 and a small ε₂.", "From 3.16 eV to 3.96 eV, ε₁ is negative for one polarisation and positive for another, and that is the widest of several such stretches. But to count as hyperbolic it has to be larger in size than ε₂ in both, and no such range is 0.05 eV wide. Within that stretch it comes nearest at 3.41 eV, where ε is 3.4 + 12i along a, −4.6 + 17i along b and 1.2 + 13i along c."]}, "run_times": {"this_property": ["r²SCAN single point with independent-particle optics (13 atoms, 336 k-points, 168-point k-mesh for the optics, 131 bands, k·p interpolation between the k-points): 61 s on 4 vCPUs (AMD EPYC)."]}}